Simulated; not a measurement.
{"material": "amorphous Si₇₈B₂₂ oxynitride with 21% N", "nominal_atomic_percent": {"B": 8.12, "N": 13.25, "O": 49.85, "Si": 28.78}, "how_its_cells_were_made": "The learned potential PET-MAD-S 1.6 cooled 6 melts of about 101 atoms (starting temperature 4200 to 4500 K) at 120 K/ps, with its pressure corrected to DFT's, to 45% of their starting temperature, and then to 300 K in a few ps. VASP, in r²SCAN+rVV10 without spin, then relaxed each glass's atoms and volume at 0 K. Springs kept the hot anions from pairing. So fast a quench leaves more disorder than a real glass has, and the composition may really crystallise or unmix.", "caution": "Some of these results are doubtful; see the notes after them.", "cell": "Number 1 of 6. One cell's values scatter about the glass's.", "atoms_in_the_cell": {"B": 8, "N": 14, "O": 51, "Si": 30}, "structure": {"method": "A learned potential's quench, last relaxed in r²SCAN+rVV10 by our DFT code.", "cubic_cell_side_angstrom": 11.188, "positions_angstrom": {"B": [[3.29, 2.25, 2.2], [1.01, 3.83, 6.23], [3.79, 9.26, 7.13], [1.54, 1.72, 7.71], [4.4, 1.79, 4.24], [5.39, 4.67, 8.82], [8.21, 7.98, 9.89], [0.58, 11.15, 9.27]], "N": [[0.09, 7.05, 7.08], [10.01, 0.51, 1.47], [7.42, 7.49, 10.91], [2.33, 7.47, 2.12], [8.89, 8.34, 8.84], [1.19, 4.88, 2.85], [2.97, 1.6, 8.0], [5.88, 5.69, 9.39], [3.11, 10.41, 6.5], [2.37, 6.18, 8.93], [10.4, 2.13, 3.71], [2.02, 8.41, 10.63], [11.17, 7.01, 3.99], [4.27, 7.49, 10.78]], "O": [[3.4, 0.92, 1.87], [9.4, 4.18, 10.43], [7.32, 7.68, 6.63], [2.8, 3.16, 1.33], [7.33, 8.98, 4.41], [0.99, 0.33, 5.08], [3.99, 1.65, 5.52], [7.26, 10.16, 7.53], [0.4, 4.72, 8.82], [6.77, 7.45, 2.24], [3.24, 8.53, 8.15], [0.27, 2.85, 1.25], [9.29, 6.74, 1.9], [7.5, 5.12, 0.94], [9.56, 4.66, 3.44], [8.85, 2.92, 1.49], [6.11, 1.07, 1.07], [8.72, 3.28, 5.58], [7.64, 1.6, 7.38], [1.84, 4.88, 6.61], [8.49, 9.44, 2.13], [6.0, 8.33, 8.94], [11.04, 7.27, 9.7], [7.83, 0.63, 3.0], [7.07, 2.95, 10.71], [8.52, 6.67, 4.48], [10.78, 9.37, 0.27], [1.22, 8.88, 5.4], [1.31, 5.0, 0.16], [0.64, 0.88, 8.26], [3.63, 9.62, 1.27], [3.69, 2.65, 3.44], [5.48, 1.13, 3.77], [9.98, 10.67, 3.97], [0.41, 9.82, 9.01], [1.24, 10.69, 1.83], [9.91, 1.07, 6.16], [9.32, 5.72, 8.29], [5.96, 10.05, 2.49], [5.04, 8.98, 6.67], [2.64, 3.53, 9.7], [0.62, 0.43, 10.57], [9.69, 8.56, 5.74], [1.09, 2.6, 6.77], [5.26, 0.57, 7.61], [4.87, 3.6, 8.29], [9.67, 3.05, 8.03], [4.66, 1.91, 10.24], [2.9, 10.3, 3.79], [11.15, 4.16, 5.45], [6.84, 0.54, 9.69]], "Si": [[3.06, 7.67, 9.52], [1.33, 6.49, 2.92], [3.87, 0.72, 6.84], [6.18, 1.6, 10.74], [1.24, 5.94, 7.66], [1.41, 4.01, 1.49], [9.09, 10.86, 2.63], [1.78, 4.86, 9.86], [6.44, 8.76, 7.46], [11.16, 7.87, 5.5], [0.43, 8.7, 10.23], [10.03, 7.21, 8.39], [2.81, 10.64, 2.2], [0.09, 10.85, 0.72], [8.21, 3.8, 0.31], [3.78, 2.59, 9.08], [10.2, 2.16, 1.97], [9.95, 3.56, 4.53], [8.22, 7.99, 5.33], [6.29, 0.46, 2.55], [6.79, 0.41, 8.07], [2.03, 10.27, 5.16], [7.8, 6.69, 1.22], [8.98, 2.23, 6.79], [10.65, 0.74, 4.74], [3.07, 8.16, 0.81], [9.7, 6.27, 3.43], [9.89, 4.36, 8.91], [7.08, 8.94, 2.81], [5.82, 7.19, 10.1]]}}, "density": {"method": "The volume that VASP's r²SCAN+rVV10 gave after the learned potential's quench.", "known_error": "It was 4% from the measured density (root mean square) in 45 oxide glasses and dense films.", "g_per_cm3": 2.3}, "thermal_conductivity": {"method": "Calculated by the harmonic theory of Allen and Feldman, in r²SCAN+rVV10 without spin, by our plane-wave PAW DFT code. That relaxed the cell's atoms again at its volume, to 0.003 eV/Å, and found its force constants by perturbation theory, at 500 eV and Γ. They were interpolated to 4×4×4 wavevectors, with the long-ranged forces of the Born charges. A mode's diffusivity sums its couplings to the others by the heat flux, and we gave that sum's delta function a Gaussian's standard deviation of 1.6 meV, which is four spacings of the lower half of the modes. The modes have Bose–Einstein statistics, and the structure is frozen at every temperature. Anharmonicity, the long free paths of sound waves, any electrons' heat and a film's interfaces are left out.", "known_error": "It usually reads low, and it failed its check on films. For about 55 bulk oxide glasses at room temperature, it gave a median 0.8 of the measured value, and 0.65 to 1.1 for eight in ten. About a quarter of those were measured as diffusivities, which we multiplied by our own heat capacities. For 19 oxide and nitride films the median was 0.8 too, but that range was 0.5 to 1.6, and it predicted the changes between one laboratory's films no better than assuming none. In–Zn and In–Ga–Zn oxides read 0.45 to 0.75, and no oxide of Hf or Zr could be checked. Other temperatures are nearly unchecked, and the cold values can be much lower still, as Si₃N₄'s was at 100 K.", "at_300_k_w_per_m_k": 0.856, "along_x_y_and_z_at_300_k_w_per_m_k": [0.744, 0.853, 0.971], "by_temperature_w_per_m_k": {"100 K": 0.381, "150 K": 0.556, "200 K": 0.685, "250 K": 0.782, "300 K": 0.856, "400 K": 0.959, "500 K": 1.02, "600 K": 1.07}}, "dielectric_response": {"method": "Perturbation theory in r²SCAN+rVV10 by our DFT code, on a shifted 2×2×2 mesh, with the ions' part from the harmonic modes at Γ. One soft mode can dominate that part in a cell.", "known_error": "These weren't themselves checked against measurements. In 356 oxide cells both constants were a median 2% above those of a method in VASP, whose static constant erred by about 25% against measured oxides. That one was 1.6 to 1.8 times too high for five of nine films with much La or Zr, and only 0.4 to 0.6 of the four highest measured constants, those of Nb₂O₅, SrTa₂O₆, LaLuO₃ and a bismuth borate.", "electronic_dielectric_constant": 2.47, "static_dielectric_constant": 4.49, "mean_born_charges_e": {"B": 2.13, "N": -1.97, "O": -1.69, "Si": 3.22}}, "notes_on_the_results": {"caution": ["In this cell, as last relaxed in r²SCAN+rVV10 by our DFT code, boron has only two neighbours within 2 Å at 2 of 8 sites. The learned potential's fast quench often leaves such atoms, which a real glass needn't have. In r²SCAN+rVV10, cells with them typically have a harmonic mode at 1,800 to 2,100 cm⁻¹, which cells without them lack."]}, "run_times": ["r²SCAN+rVV10 relaxation, perturbation theory with a field and Allen–Feldman sums in our DFT code (103 atoms): 439 s on 16 vCPUs (AMD EPYC)."]}